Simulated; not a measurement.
{"formula": "IrPdAl4", "space_group": "C2/m", "property": "Bader charges", "method": {"name": "r²SCAN, with Bader's analysis of the density", "program": "our DFT code", "known_error": "In our tests on over 100 crystals, our DFT code's and VASP's mean charges of an element differed by 0.01 e in the median, and by about 0.3 e at most, in perchlorates, where our DFT code's match a calculation with all the electrons."}, "notes": ["Sites are numbered by element in the order of the structure's list, and are given only where an element's atoms differ by 0.05 e or more.", "A Bader charge is not an oxidation state: in a salt it's usually smaller, and in an alloy it also counts how the atoms share the space.", "Our own script averages the atoms' charges, and gives any maximum of the density on a bond between two like atoms of a non-metal or metalloid to those atoms.", "Electrons between the atoms, as in an electride, count as an atom's unless the density has a maximum there.", "The values leave out spin–orbit coupling."], "values": {"mean_charges_e": {"Ir": -4.03, "Pd": -2.47, "Al": 1.62}, "charges_of_unlike_sites_e": {"Al1": 1.51, "Al2": 1.74}, "mean_basin_volumes_Å3": {"Ir": 31.3, "Pd": 24.9, "Al": 7.4}}, "structure": {"cell": {"a": 8.825, "b": 2.956, "c": 7.224, "beta": 114.11}, "sites": [["Ir", "2a", 0, 0, 0], ["Pd", "2c", 0, 0, 0.5], ["Al", "4i", 0.3367, 0, 0.6726], ["Al", "4i", 0.3383, 0, 0.1649]], "relaxed_in": "r²SCAN", "starting_structure": "a calculated one from the Alexandria database"}, "ground_state": {"method": "r²SCAN", "program": "our DFT code", "energy_above_hull_meV_per_atom": 103, "magnetic_order": "none"}, "run_times": {"this_property": ["Our DFT code, r²SCAN single point with Bader charges (6 atoms, 972 k-points): 41 s on 4 vCPUs (Intel Xeon)."]}}